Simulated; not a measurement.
{"title": "GeF₂ leaving (*Ge)GeF₃, on Ge(100)-(2×1), with one F on each dimer atom (after 2 F₂)", "sort": "elimination of a divalent product", "process": "chemical etching, by neutral molecules or atoms in a vacuum, with no ions, light or solvent", "equation": "(*Ge)GeF₃ → *GeF + GeF₂(g)", "notation": "A star marks an atom that is bound to the rest of the solid, a dot a dangling bond, and (g) one molecule or atom in the gas.", "surface": "Ge(100)-(2×1), with one F on each dimer atom. It was made from the H-ended face, with F in place of each H. The surface had already been through (*Ge)₂(*GeF)GeF + F₂(g) → (*Ge)₂GeF₂ + *GeF₂. Then came (*Ge)₂GeF₂ + F₂(g) → (*Ge)GeF₃ + *GeF. Each earlier step gave the lowest such product that a search found, whatever its barrier. F84 also leans on Ge49, at 2.2 Å, which the site's formula leaves out.", "series": [{"series": "A surface atom hands back one end group and leaves with two (the atom's end groups: F₃; the atom's bonds to the solid: 1; the earlier steps: 2 × F₂; the group that moves: F)", "what_changes": "the surface and its site", "here": "Ge(100)-(2×1), with one F on each dimer atom; site 1; (*Ge)GeF₃"}, {"series": "A surface atom hands back one end group and leaves with two (the surface: Ge(100)-(2×1), with one X on each dimer atom; the site: 1; the atom's end groups: X₃; the atom's bonds to the solid: 1; the earlier steps: 2 × X₂; the group that moves: X)", "what_changes": "the halogen X", "here": "F"}], "method": {"slab": "The slab was cut from the bulk crystal, with 7 atomic layers and an H-capped back. The lowest 2 layers and their H are held. For this record DFT relaxed all but the 32 held atoms of the slab's 84 (Ge₅₆H₁₆F₁₂), in a periodic cell of 11.31 by 11.31 Å at 90° (1.28 nm²) that is 25 Å high. The cell's sides and the held atoms' places were set beforehand, with our DFT code, another plane-wave PAW code.", "dft": "Plane-wave PAW DFT in VASP 6.6.1, with a cutoff of 500 eV, a 2×2 mesh of k-points shifted from Γ by 0.5 and 0.5 of a step, Gaussian smearing of 0.01 eV and a dipole correction. Each gas is one molecule in a box, at the same cutoff. The PAW datasets are VASP's F_GW_new, Ge_GW, Ge_d and H_GW, whose projectors are applied in real space on slabs. Of an element's two, the one with the d shell as valence is for its atoms in the bonds that the search named, those that leave, those bound to N, O or F before the step, and a gas's. Structures were converged on r²SCAN+rVV10's own forces, to 0.045 eV/Å unless a doubt says otherwise, by our optimiser, in which a learned potential only chooses the next point. Each energy is then a single point from a fresh start, with its total moment held at a whole number. Where a closed shell on a slab had orbitals that polarise easily, or a narrow gap, a start with opposed moments was tried too, and a triplet if that won, if the gap was narrow or, in r²SCAN+rVV10, if one atom had filled and empty levels close together. A molecule with a small gap was tried at other total moments. Other methods began from r²SCAN+rVV10's moments, and on a slab kept an open shell's total. The lowest state is given, and that search can miss a lower one. The values in HSE06-D3(BJ), rev-vdW-DF2 and RPBE are such single points on r²SCAN+rVV10's structures, and not those methods' own minima or saddles. RPBE has no dispersion term, so can put a state that dispersion binds, as it does a large adsorbed molecule, far too high. Short launches in RPBE start each run, seed its spins, and print the charges of r²SCAN+rVV10's orbitals, which they then hold still. Their energies and forces, of which VASP can warn, aren't used. HSE06's exact exchange is on VASP's coarser grid (PRECFOCK = Fast), which by an estimate puts about 1% of such cases off by 0.02 to 0.05 eV, or over 10% of a small value.", "search": "Paths were searched with the potential PET-MAD (PET-MAD-S 1.6, learned from r²SCAN without spin), with D3(BJ) added. From 3 choices of reacting atoms it relaxed 339 poses with the bonds half made, tried to climb from 19 of them to saddles, and drove the bonds from 30 other starts, and found 23 paths, repeats included. 5 of the lowest paths were then tried in DFT. A path, or another reaction altogether, may exist. Beside those counts, a second search from 25 new starts, with another learned potential, offered DFT two further paths. The lowest product was also sought by a second search, from new starts.", "zero_point_terms": "They are harmonic, from the vibrations of 9 atoms at and around the reacting bonds, with all the others held. DFT's are from central differences of 0.03 Å, which soften the turning of an X–H, so that a free H₂'s or HF's reads up to about 200i cm⁻¹. "}, "known_errors": ["Against seven measured activation energies of eliminations from silanes, halodisilanes and germanes in the gas, r²SCAN+rVV10 with zero-point terms was off by 0.18 eV on average (8%), and missed our mark on the changes between like reactions (0.28 eV off, or about 100% of their mean size). On those molecules ωB97M-V (7%) and CCSD(T) (5%) met our marks. Taking SiF₂, SiCl₂, GeCl₂ or GeBr₂ out of a whole dimer on a perfect (100) terrace needed about twice the energy that their measured desorption temperatures imply (2.1 eV or 93% more, for an assumed prefactor of 10¹⁴ per second), which missed our mark, so a real face probably loses them by another route. These checks, and any counts of repeated searches, are from calculations in our DFT code, another code. The quickest 26 of 28 steps that were searched afresh in both codes had the same sort of outcome, though in one a search found only a part of the path. Their r²SCAN+rVV10 barriers and other energies differed by a mean 0.018 eV (under 2%), and by at most 0.05 eV but for two reaction energies (0.13 and 0.28 eV), whose searches probably found different products. The other 2 weren't compared.", "In a random 44 steps with a whole barrier, a harder search from another seed moved that by a mean 0.04 eV (3%), and lowered no highest saddle by over 0.05 eV, but in two it found only a barrier 0.3 or 0.5 eV (5 or 48%) higher. Of eight with a partial or stray path, it lowered one by 1.05 eV (75% of those barriers' mean). Of 11 with no barrier, it gave a saddle in one. ", "Energies are electronic ones, extrapolated to no smearing, with no zero-point, thermal or entropy terms and no spin–orbit coupling. They hold for this slab and coverage, and the slab's size wasn't varied for this case.", "A surface that earlier steps prepared may not be in its lowest form. ", "The earlier steps leave the group in a pit, where its neighbours' new atoms can press on it, and its leaving relieves that strain. "], "reacting_bonds": {"mechanism_searched": "The reacting Ge atom hands F to the Ge atom below it, and leaves.", "where_the_product's_search_began": "directly", "bonds_to_form": ["Ge41–F73"], "bonds_to_break": ["Ge49–F73", "Ge49–Ge41"]}, "outcome": "No path for this step was found, so the barrier is unknown. The search ended thus: “The search hadn't ended after 463 DFT calculations.” The product is the lowest that a separate search with the potential found, relaxed by DFT.", "values": [{"quantity": "barrier", "definition": "No path was found.", "eV": null}, {"quantity": "reaction energy", "definition": "The energy of the products apart less that of the surface before the step. It's negative where the step releases energy. The surface after is the lowest of 2 relaxed forms.", "eV": {"r²SCAN+rVV10": 1.53, "HSE06-D3(BJ)": 1.4, "rev-vdW-DF2": 0.95, "RPBE": 0.0}, "agreement": "The slab's 3 methods with dispersion agree on the sign, and span 0.58 eV, or 38% of r²SCAN+rVV10's value.", "zero_point_term_to_add_eV": {"r²SCAN+rVV10": -0.06}}], "states": {"about": "All of these are r²SCAN+rVV10's, unless a key names another method. An atom's number is its place in the cell, and a bonded neighbour is any atom within about 1.3 times the sum of the covalent radii, which at a saddle can be a mere contact. Energies count from the surface before the step, with any arriving gas far away. A slab's gap and edges are those of the whole thin slab at its k-points, surface states and underside included, so they aren't the material's own. Those points omit Γ, so they can overstate even the slab's gap, and serve only to compare states. Where a molecule has no bound empty level, its LUMO is a state of its box. The dipole is the whole cell's, and is positive where its positive end is on top. Bader's charges are left out where their basins were doubtful, and on a slab with covalent bonds between like atoms, where their signs can mislead. Hirshfeld's are on another scale, and are usually several times smaller. ", "in_order": [{"state": "the surface before the step", "is": "a minimum", "energy_eV": 0.0, "lengths_Å": {"Ge41–F73": 3.77, "Ge49–F73": 1.7, "Ge49–Ge41": 2.43}, "bonded_neighbours_Å": {"Ge41": "Ge49 2.43, Ge56 2.44, Ge36 2.45, Ge33 2.46", "Ge49": "F73 1.70, F81 1.77, F83 1.78, F84 2.22, Ge41 2.43", "F73": "Ge49 1.70"}, "hirshfeld_charges_e": {"Ge41": 0.01, "Ge49": 0.5, "F73": -0.2}, "gap_eV": {"r²SCAN+rVV10": 1.44, "HSE06-D3(BJ)": 1.83}, "band_edges_from_the_vacuum_eV": {"r²SCAN+rVV10": {"highest_filled": -7.5, "lowest_empty": -6.06}, "HSE06-D3(BJ)": {"highest_filled": -7.8, "lowest_empty": -5.98}}, "dipole_e_Å": -1.89}, {"state": "the surface after the step", "is": "a minimum", "lengths_Å": {"Ge41–F73": 1.78}, "bonded_neighbours_Å": {"Ge41": "F73 1.78, Ge36 2.42, Ge56 2.44, Ge33 2.50", "F73": "Ge41 1.78"}, "hirshfeld_charges_e": {"Ge41": 0.18, "F73": -0.21}, "gap_eV": {"r²SCAN+rVV10": 1.43, "HSE06-D3(BJ)": 1.82}, "band_edges_from_the_vacuum_eV": {"r²SCAN+rVV10": {"highest_filled": -7.35, "lowest_empty": -5.92}, "HSE06-D3(BJ)": {"highest_filled": -7.64, "lowest_empty": -5.82}}, "dipole_e_Å": -1.77}, {"state": "the leaving gas", "is": "a molecule of GeF₂", "bonded_neighbours_Å": {"Ge49": "F83 1.75, F81 1.75"}, "hirshfeld_charges_e": {"Ge49": 0.52}, "homo_lumo_gap_eV": {"r²SCAN+rVV10": 4.81, "HSE06-D3(BJ)": 5.71}}]}, "structures": {"about": "Positions in Å of the reacting groups and the atoms that hold them, with the vacuum along +z. The minima and saddles are r²SCAN+rVV10's. The slab is periodic in its plane, so two bonded atoms may be printed a cell apart.", "the surface before the step": "Ge33 2.83 5.67 12.70; Ge36 5.70 2.83 12.56; Ge41 4.18 4.09 14.01; Ge49 5.57 4.69 15.91; Ge56 3.24 2.21 15.24; F73 5.22 5.62 17.29; F81 5.74 3.07 16.58; F83 7.31 4.86 15.59; F84 5.72 6.67 14.91", "the surface after the step": "Ge33 2.90 5.69 12.75; Ge36 5.65 2.74 12.40; Ge41 4.35 4.05 13.97; Ge56 3.37 2.27 15.33; F73 5.84 4.52 14.82; F84 5.82 6.95 15.24"}, "run_times": ["r²SCAN+rVV10 relaxation in VASP, with the learned potential PET-MAD choosing the steps (80 atoms): 1,267 s on 16 vCPUs (AMD EPYC).", "r²SCAN+rVV10 single point in VASP, after a rough start in RPBE, 10 runs (80 to 84 atoms): 307 to 770 s each on 32 vCPUs (AMD EPYC, Intel Xeon).", "search for the lowest product with the learned potential PET-MAD and D3(BJ), 3 runs (82 to 84 atoms): 165 to 358 s each on 16 vCPUs (AMD EPYC).", "r²SCAN+rVV10 relaxation in VASP, with the learned potential PET-MAD choosing the steps, 9 runs (80 to 84 atoms): 582 to 1,780 s each on 32 vCPUs (AMD EPYC, Intel Xeon).", "r²SCAN+rVV10 relaxation of a molecule in VASP, with the learned potential PET-MAD choosing the steps, 2 runs (2 to 3 atoms): 94 to 123 s each on 8 vCPUs (AMD EPYC).", "r²SCAN+rVV10 single point of a molecule in VASP, after a rough start in RPBE, 2 runs (2 to 3 atoms): 95 to 133 s each on 8 vCPUs (AMD EPYC).", "relaxations with the learned potential PET-MAD and D3(BJ) (84 atoms): 218 s on 8 vCPUs (AMD EPYC).", "search for the step's paths with the learned potential PET-MAD and D3(BJ), 2 runs (84 atoms): 1,793 to 2,177 s each on 16 vCPUs (AMD EPYC, Intel Xeon).", "starts for a second search with the learned potential PET-MAD and D3(BJ), 2 runs (84 atoms): 248 to 277 s each on 8 vCPUs (AMD EPYC).", "searches for saddles and their ends with a learned potential, and not DFT, 2 runs (84 atoms): 27 to 76 s each on one shared H100.", "single points on a second search's paths with the learned potential PET-MAD and D3(BJ), 2 runs (84 atoms): 42 to 69 s each on 4 vCPUs (AMD EPYC, Intel Xeon).", "r²SCAN+rVV10 search for saddles and their ends in VASP, with the learned potential PET-MAD choosing the steps, 2 runs (84 atoms): 35,285 to 86,494 s each on 32 vCPUs (AMD EPYC, Intel Xeon).", "first guesses at the step's saddles with the learned potential PET-MAD and D3(BJ) (84 atoms): 307 s on 16 vCPUs (AMD EPYC).", "relaxations with a learned potential, and not DFT (81 atoms): 5 s on one shared H100.", "checks of the proposed structures with the learned potential PET-MAD and D3(BJ) (84 atoms): 23 s on 8 vCPUs (AMD EPYC).", "rev-vdW-DF2 single point of a molecule in VASP, after a rough start in RPBE (3 atoms): 52 s on 8 vCPUs (AMD EPYC).", "RPBE single point of a molecule in VASP, after a rough start in RPBE (3 atoms): 27 s on 8 vCPUs (AMD EPYC).", "HSE06-D3(BJ) single point of a molecule in VASP, after a rough start in RPBE (3 atoms): 39 s on 8 vCPUs (AMD EPYC).", "rev-vdW-DF2 single point in VASP, after a rough start in RPBE, 2 runs (81 to 84 atoms): 262 to 377 s each on 16 vCPUs (AMD EPYC).", "RPBE single point in VASP, after a rough start in RPBE, 2 runs (81 to 84 atoms): 234 to 269 s each on 16 vCPUs (AMD EPYC, Intel Xeon).", "HSE06-D3(BJ) single point in VASP, after a rough start in RPBE, 2 runs (81 to 84 atoms): 1,328 to 2,572 s each on 32 vCPUs (AMD EPYC, Intel Xeon).", "r²SCAN+rVV10 force constants by finite differences in VASP, 2 runs (81 to 84 atoms): 4,106 to 6,332 s each on 32 vCPUs (Intel Xeon).", "r²SCAN+rVV10 force constants by finite differences in VASP (3 atoms): 630 s on 8 vCPUs (AMD EPYC)."]}